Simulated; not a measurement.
{"formula": "Zr2NbRu", "space_group": "P4/mmm", "property": "Mössbauer parameters", "of": {"nucleus": "99Ru"}, "method": {"name": "r²SCAN", "program": "dft", "known_error": "In our tests its isomer shifts missed 11 measured ones by 0.06 mm/s on average, of a range of 1.9."}, "notes": ["The parameters are for atoms at rest. Velocities are for the γ ray of 89.4 keV. The coupling is eQVzz, for the excited level's tabulated quadrupole moment Q of +231 mb (Stone, IAEA, INDC(NDS)-0833, 2021).", "The isomer shift is against Ru metal, from the density at the nucleus by a straight line that is fitted to the measured shifts of 11 sites. Four of those are complex ions, which we calculated in salts of our own choice. We haven't compared this nucleus's calculated couplings with measured ones."], "structure": {"cell": {"a": 3.267, "c": 7.061}, "sites": [["Zr", "2g", 0, 0, 0.2702], ["Nb", "1c", 0.5, 0.5, 0], ["Ru", "1d", 0.5, 0.5, 0.5]], "relaxed_in": "r²SCAN", "starting_structure": "a calculated one from the Alexandria database"}, "values": {"sites": {"Ru": {"isomer_shift_mm_per_s": -0.04, "quadrupole_coupling_mm_per_s": -0.16, "Vzz_1e21_V_per_m2": -2.01, "asymmetry": 0, "Vzz_axis": "along c"}}}, "ground_state": {"method": "r²SCAN", "program": "dft", "energy_above_hull_meV_per_atom": 80, "magnetic_order": "none"}, "notes_on_the_results": {"notes": ["By Löwdin's projections, Ru's d orbitals hold 7.42 electrons, and dxy + dx²−y² − (dxz + dyz)/2 − dz² is 0.00, with z along the axis of Vzz. These counts move charge from anions to cations, so they compare only between sites with like neighbours, and to about 0.03 electron. A positive imbalance makes Vzz more positive, but uneven p orbitals, which aren't counted, often outweigh it."]}, "run_times": {"this_property": ["r²SCAN single point with electric field gradients (4 atoms, 12,672 k-points): 10 s on 16 vCPUs (AMD EPYC).", "r²SCAN single point with electric field gradients (4 atoms, 5,184 k-points): 21 s on 4 vCPUs (AMD EPYC).", "r²SCAN single point (4 atoms, 2,800 k-points): 18 s on 4 vCPUs (AMD EPYC).", "Together these used 5.3 vCPU-minutes."]}}